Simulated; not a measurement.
{"formula": "CaSi2", "space_group": "P4_332", "property": "band gap", "method": {"name": "HSE06, without phonons or spin–orbit coupling", "program": "dft", "known_error": "In our tests HSE06 closed several narrow gaps, of up to 0.3 eV, and an optical one of 0.75 eV. A zero can also be false where the real crystal has a lower symmetry."}, "structure": {"cell": {"a": 6.358}, "sites": [["Ca", "4a", 0.125, 0.125, 0.125], ["Si", "8c", 0.4277, 0.4277, 0.4277]], "relaxed_in": "r²SCAN", "starting_structure": "a calculated one from the Alexandria database"}, "values": {"band_gap_eV": 0.0}, "measured": ["Measured on CaSi2 (6-layer polytype, R-3m): band gap 0 eV (metallic, no gap).", "Measured on CaSi2 (3-layer polytype, R-3m): band gap 0 eV (metallic, no gap)."], "ground_state": {"method": "r²SCAN", "program": "dft", "energy_above_hull_meV_per_atom": 51, "band_gap_eV": 0.0, "magnetic_order": "none"}, "notes_on_the_results": {"notes": ["The valence and conduction bands overlap, by at least 0.13 eV.", "The remaining notes are on the crystal's structure and ground state.", "The crystal lies 51 meV per atom above another structure of this formula, one from the Materials Project in space group R-3m."]}, "run_times": {"this_property": ["HSE06 single point with band energies (12 atoms, 54 k-points, bands at 5 k-points): 26 s on 16 vCPUs (Intel Xeon)."]}}